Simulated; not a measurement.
{"formula": "TlNi2S2", "space_group": "I4/mmm", "property": "altermagnetism and spin splitting", "method": {"name": "r²SCAN", "program": "dft", "known_error": "Its classing of a given order agreed with a second analysis for all 137 antiferromagnets in our tests, so it is as sure as the calculated order and structure."}, "notes": ["The values leave out spin–orbit coupling.", "The remaining notes are on the crystal's structure and ground state.", "r²SCAN can give a metal moments that are too large, or that the real one lacks, and can choose the wrong order."], "caution": "The crystal's structure or ground state is in some doubt; see the notes after the results.", "values": {"is_altermagnet": false, "largest_spin_moment_within_a_sphere_μB": 1.02}, "structure": {"cell": {"a": 3.671, "c": 13.64}, "sites": [["Tl", "2a", 0, 0, 0], ["Ni", "4d", 0, 0.5, 0.25], ["S", "4e", 0, 0, 0.3484]], "relaxed_in": "r²SCAN", "starting_structure": "a measured one from the Crystallography Open Database"}, "ground_state": {"method": "r²SCAN", "program": "dft", "energy_above_hull_meV_per_atom": 55, "magnetic_order": "antiferromagnetic", "kind_of_order_is_decided_in_this_method": false}, "notes_on_the_results": {"notes": ["In the calculated order, spins are parallel out to 5.80 Å, and opposed in all of the Ni–Ni pairs at 6.82 Å and in all at 7.30 Å. The real crystal's pattern can be another.", "It isn't an altermagnet, since a translation takes one spin's atoms to the other's, which makes the two spins' bands the same at every k-point. None of the orders that were searched is one.", "The remaining notes are on the crystal's structure and ground state.", "Its cell's c ends 7% longer than in the measured structure from which it began, which is beyond the usual error.", "The magnetic order is undecided, since the lowest states are too close to rank with confidence."]}}